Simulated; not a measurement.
{"formula": "NaAlO2", "space_group": "P4_12_12", "property": "spin–orbit splittings at the band edges", "method": {"name": "r²SCAN with spin–orbit coupling", "program": "dft", "known_error": "In our tests on 11 semiconductors with no atom heavier than tellurium, r²SCAN's split-off energies were typically 5% under the measured ones (in Carrier and Wei, arXiv:cond-mat/0403409), while its gaps are usually too narrow, and its spin splittings have had only one test against measurement (Sakano et al., arXiv:1205.3005)."}, "notes": ["The bands, and so the gap, were made self-consistent with spin–orbit coupling, with no atom moved.", "The remaining notes are on the crystal's structure and ground state.", "The gap in r²SCAN is typically 20 to 30% too narrow, by our tests."], "structure": {"cell": {"a": 5.308, "c": 7.055}, "sites": [["Na", "4a", 0.2069, 0.2069, 0], ["Al", "4a", 0.8092, 0.8092, 0], ["O", "8b", 0.1336, 0.7702, 0.9523]], "relaxed_in": "r²SCAN", "starting_structure": "a calculated one from the Materials Cloud three-dimensional crystals database, as copied in the data set Massive Atomic Diversity"}, "values": {"r²SCAN_gap_without_the_coupling_eV": 4.42, "r²SCAN_gap_with_the_coupling_eV": 4.42, "valence_top_at": "Γ", "conduction_bottom_at": "Γ", "valence_spin_splitting_meV": 0, "valence_spin_splitting_coefficient_α_eV_Å": "under 0.05", "conduction_spin_splitting_meV": 0, "conduction_spin_splitting_coefficient_α_eV_Å": "under 0.05"}, "ground_state": {"method": "r²SCAN", "program": "dft", "energy_above_hull_meV_per_atom": 0, "magnetic_order": "none"}, "notes_on_the_results": {"notes": ["Without the coupling, neither edge is a threefold level that lies clear of the other bands, so no split-off energy is given.", "Spins at the valence edge: the band's two branches lie within 1 meV of each other. Near Γ they have no splitting that is linear in k, or one with a coefficient under 0.05 eV Å.", "Spins at the conduction edge: the band's two branches lie within 1 meV of each other. Near Γ they have no splitting that is linear in k, or one with a coefficient under 0.05 eV Å."]}, "run_times": {"this_property": ["r²SCAN+SOC single point with band energies (16 atoms, 54 k-points, with a search for the band edges over many further k-points): 25 s on 16 vCPUs (AMD EPYC)."]}}